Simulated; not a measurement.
{"formula": "SbTeI", "space_group": "C2/m", "property": "relaxed structure and ground state", "method": {"name": "revPBE", "program": "dft", "in_general": "The crystal is relaxed with density functional theory in a plane-wave PAW code, using revPBE, a GGA functional, with spin. DFT starts from a learned potential's guess (PET-MAD or PET-OMat) where that lies near the starting structure, and from the starting structure too where the guess goes far. A few collinear magnetic orders are tried wherever a moment survives, and the relaxation keeps the starting symmetry unless such an order lowers it. All this is at 0 K, for perfectly ordered crystals, without zero-point energy, spin–orbit coupling, a Hubbard U or long-range dispersion forces.", "caveats": ["Spin–orbit coupling, which is left out, may narrow this gap. In our tests on 207 iodides, pooled over methods from PBE and r²SCAN to hybrids and G₀W₀, it took 0.2 eV off the gap in the median, and up to 0.5.", "It is sometimes given in P-1, a subgroup of this structure's C2/m."]}, "caution": "Some of these results are doubtful; see the notes after them.", "values": {"volume_Å3_per_atom": 53.7, "density_g_per_cm3": 3.88, "formation_energy_eV_per_atom": -0.25, "band_gap_eV": 1.05, "least_direct_gap_eV": 1.24, "magnetic_order": "none"}, "structure": {"cell": {"a": 19.453, "b": 4.366, "c": 11.656, "beta": 139.39}, "sites": [["Sb", "4i", 0.1288, 0, 0.2651], ["Te", "4i", 0.2142, 0, 0.6002], ["I", "4i", 0.4611, 0, 0.1406]], "relaxed_in": "revPBE", "starting_structure": "a measured one from the Crystallography Open Database", "before_relaxation": {"space_group": "C2/m", "cell": {"a": 13.676, "b": 4.228, "c": 9.194, "beta": 128.59}, "sites": [["Sb", "4i", 0.1342, 0, 0.2534], ["Te", "4i", 0.174, 0, 0.5944], ["I", "4i", 0.4184, 0, 0.1365]]}}, "measured": ["Measured at an unlisted temperature: a = 13.676 Å, b = 4.228 Å, c = 9.194 Å and β = 128.59° (Ibanez et al., Journal of Solid State Chemistry, 1983; COD 1008205). The relaxed volume is 55.1% larger. In the measured cell, the relaxed fractional coordinates put every atom within 0.57 Å of its measured place."], "notes_on_the_results": {"notes": ["Relaxed SbTeI: space group C2/m, 6 atoms in the primitive cell, 53.70 Å³ per atom, 3.88 g/cm³", "Neighbours: Sb has 3 Te (1 at 2.86 and 2 at 3.05 Å) and 2 I at 3.21 Å [SbTe₃I₂ square pyramid]. Te has 3 Sb (1 at 2.86 and 2 at 3.05 Å). I has 2 Sb at 3.21 Å (86° apart).", "The strongest bonds, judged by their lengths, form chains, and the shortest contact between those is Sb–Sb at 4.04 Å.", "DFT ends in this structure from a learned potential's guess, which lay near the starting structure.", "Formation energy: −0.250 eV per atom, from rhombohedral Sb (space group R-3m), trigonal Te (space group P3_121) and solid I₂ (space group Cmce).", "Magnetism: no moments survive from a start with parallel spins.", "Band gap (revPBE): 1.05 eV, indirect, from a point near k = (0.89, 0.07, −0.44) to the zone-boundary point k = (0, 0, 0.5). The least direct gap is 1.24 eV, at the zone-boundary point k = (1, 0, −0.5). Spin–orbit coupling, which is left out, may narrow this gap. In our tests on 207 iodides, pooled over methods from PBE and r²SCAN to hybrids and G₀W₀, it took 0.2 eV off the gap in the median, and up to 0.5. Here k is in the reciprocal axes of the conventional cell."], "on_the_method": {"caveats": ["Its layers, chains or molecules are all but unbound in this functional, so its volume probably depends on where the relaxation stopped."]}}, "run_times": {"this_calculation": ["revPBE single point (6 atoms, 48 k-points, spin-polarised): 9 s on 4 vCPUs (AMD EPYC).", "revPBE relaxation, unconverged (6 atoms, 81 k-points, 30 steps): 2.1 min on 4 vCPUs (AMD EPYC).", "revPBE relaxation, 2 runs (6 atoms): 14 s (81 k-points, 2 steps) and 75 s (120 k-points, 11 steps) on 4 vCPUs (AMD EPYC).", "revPBE single point with band energies, 2 runs (6 atoms, 36 k-points): 11 s (bands at 85 k-points) and 20 s (bands at 41 k-points) on 4 vCPUs.", "Together these used 17 vCPU-minutes."]}}